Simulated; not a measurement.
{"formula": "AlOsO4", "space_group": "I4_1md", "property": "band gap", "method": {"name": "HSE06, without phonons or spin–orbit coupling", "program": "dft", "known_error": "In our one test on a magnet of a 4d or 5d metal HSE06's gap was about 2 eV wider than the measured one, and in 44 magnetic insulators of 3d metals it missed by 0.7 eV on average."}, "notes": ["HSE06 with spin–orbit coupling isn't set up here for magnets.", "Spin–orbit coupling, which is left out, may change this gap.", "Coordinates of k are in the reciprocal axes of the conventional cell.", "The remaining notes are on the crystal's structure and ground state.", "The ground state's two gaps alone don't show whether spin–orbit coupling has inverted the bands.", "The magnetic orders were compared without spin–orbit coupling, which is strong on Os, and can change which is lowest.", "r²SCAN can choose the wrong magnetic order, or give one to a crystal that really has none."], "caution": "Some of these results are doubtful; see the notes after them.", "values": {"band_gap_eV": 1.37, "gap_type": "direct", "valence_top_at": "zone-boundary point k = (1, 0, 0)", "conduction_bottom_at": "zone-boundary point k = (1, 0, 0)", "least_direct_gap_eV": 1.37, "band_gap_with_spin_orbit_eV": null}, "structure": {"cell": {"a": 6.348, "c": 5.893}, "sites": [["Al", "4a", 0, 0, 0], ["Os", "4a", 0, 0, 0.4883], ["O", "8b", 0, 0.192, 0.7488], ["O", "8b", 0, 0.1984, 0.2402]], "relaxed_in": "r²SCAN", "starting_structure": "a calculated one from the Open Quantum Materials Database"}, "ground_state": {"method": "r²SCAN", "program": "dft", "energy_above_hull_meV_per_atom": 0, "band_gap_eV": 0.1, "band_gap_with_spin_orbit_eV": 0.09, "magnetic_order": "antiferromagnetic"}, "notes_on_the_results": {"notes": ["HSE06 can hold up moments and open a false gap in a compound of a 4d or 5d metal that is really a metal, as many ruthenates and molybdates are."]}, "run_times": {"this_property": ["HSE06 single point (12 atoms, 4×4×4 k-mesh, spin-polarised): 30 s on 16 vCPUs (Intel Xeon)."]}}